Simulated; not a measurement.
{"formula": "CsBaVO4", "space_group": "Pnma", "property": "refractive index and optical absorption", "method": {"name": "r²SCAN by independent particles, moved to HSE06's gap, without excitons, local fields, phonons or spin–orbit coupling", "program": "dft", "known_error": "In our tests on 54 crystals with direct gaps over 1.2 eV, it missed the refractive index measured below the gap by 3% on average, while Abbe numbers were about a quarter too high, and absorption near the edge was often only half the measured."}, "notes": ["The onsets share the error of HSE06's gap. In our tests on 35 oxides of early transition metals to which it gave over 4 eV, HSE06's gap was always wider than the measured one, mostly an edge of absorption, by 1.0 eV on average.", "The remaining notes are on the crystal's structure and ground state.", "In a chromate or an alkali metal's vanadate, the gap in r²SCAN can be too wide, as four were by 15 to 23% in our tests."], "values": {"refractive_index_at_long_wavelengths": 1.88, "electronic_permittivity": 3.52, "refractive_index_at_589_nm": 1.91, "birefringence_at_long_wavelengths": 0.005, "birefringence_at_589_nm": 0.004, "abbe_number": 36, "onset_of_direct_absorption_at_1_per_μm_eV": 5.66, "onset_above_band_gap_eV": 0.01, "onset_of_direct_absorption_at_10_per_μm_eV": 5.74, "direct_absorption_at_589_nm_per_μm": 0, "efficiency_of_an_ideal_solar_cell_0.5_μm_thick_by_direct_absorption_percent": 0.0}, "structure": {"cell": {"a": 8.1, "b": 6.032, "c": 10.539}, "sites": [["Cs", "4c", 0.1468, 0.25, 0.083], ["Ba", "4c", 0.0006, 0.25, 0.6939], ["V", "4c", 0.2208, 0.25, 0.4147], ["O", "4c", 0.0118, 0.25, 0.4263], ["O", "4c", 0.2965, 0.25, 0.5673], ["O", "8d", 0.2175, 0.5139, 0.8362]], "relaxed_in": "r²SCAN", "starting_structure": "a guess, made by putting other elements into another crystal's structure, and relaxing or resizing it with learned potentials"}, "ground_state": {"method": "r²SCAN", "program": "dft", "energy_above_hull_meV_per_atom": 0, "magnetic_order": "none"}, "notes_on_the_results": {"notes": ["Every transition is moved up by 1.23 eV, which makes the least direct gap 5.65 eV, as in HSE06. That is also its band gap.", "The transition across r²SCAN's least direct gap, at Γ, is weak: its Kane energy 2|p|²/m is 0.39 eV, as a mean over polarisations (0.00 along a, 1.2 along b and 0.00 along c). That is summed over the 2 transitions within about 0.03 eV of the lowest. The first transition at that point whose mean Kane energy is 1 eV or more lies 0.21 eV higher. But absorption is strong just above that gap, so the transition across the least direct gap doesn't describe the edge.", "Some polarisation reaches 1 per μm at 5.65 eV, and at 5.74 eV all of them do, a spread of 0.09 eV. By axis, it is first reached at 5.67 eV along a, 5.65 eV along b and 5.74 eV along c.", "Up to 13 eV, the mean ε₂, smoothed by 0.1 eV, has peaks of 5.1 at 6.1 eV, 3.6 at 7.5 eV, 5.2 at 9.4 eV and 2.8 at 10.8 eV."]}, "run_times": {"this_property": ["HSE06 single point with band energies (28 atoms, 12 k-points, bands at 6 k-points): 58 s on 16 vCPUs (Intel Xeon).", "r²SCAN single point with independent-particle optics (28 atoms, 36 k-points, 18-point k-mesh for the optics, 253 bands, k·p interpolation between the k-points): 2.9 min on 4 vCPUs (Intel Xeon).", "r²SCAN single point with independent-particle optics (28 atoms, 36 k-points, 1 k-point for the optics, 95 empty bands): 61 s on 4 vCPUs (Intel Xeon).", "Together these used 31 vCPU-minutes."]}}